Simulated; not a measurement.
{"formula": "Ag2BiF5", "space_group": "Pnma", "property": "refractive index and optical absorption", "method": {"name": "r²SCAN by independent particles, moved to HSE06's gap, without excitons, local fields, phonons or spin–orbit coupling", "program": "dft", "known_error": "In our tests on 54 crystals with direct gaps over 1.2 eV, it missed the refractive index measured below the gap by 3% on average, while Abbe numbers were about a quarter too high, and absorption near the edge was often only half the measured."}, "notes": ["If p, d or f levels of Bi form a band edge, spin–orbit coupling mixes them, which can brighten a weak or forbidden transition, though not one that parity forbids, and can shrink the spread between polarisations.", "The onsets share the error of HSE06's gap. In our tests on 56 compounds of Tl, Pb or Bi, HSE06 without spin–orbit coupling missed the measured gap by 0.5 eV on average, and was usually too wide.", "The remaining notes are on the crystal's structure and ground state.", "r²SCAN puts Cu's and Ag's filled d levels too high, so such a compound's gap is typically 1 to 2 eV too narrow, and can close.", "With spin–orbit coupling a gap in r²SCAN is usually too narrow, so it needn't be nearer the real one than the gap without."], "caution": "Some of these results are doubtful; see the notes after them.", "values": {"refractive_index_at_long_wavelengths": 1.81, "electronic_permittivity": 3.27, "refractive_index_at_589_nm": 1.84, "refractive_index_at_589_nm_by_polarisation": {"along a": 1.84, "along b": 1.83, "along c": 1.84}, "birefringence_at_long_wavelengths": 0.012, "birefringence_at_589_nm": 0.014, "abbe_number": 37, "onset_of_direct_absorption_at_1_per_μm_eV": 4.96, "onset_above_band_gap_eV": 0.41, "onset_of_direct_absorption_at_10_per_μm_eV": 5.3, "direct_absorption_at_589_nm_per_μm": 0, "efficiency_of_an_ideal_solar_cell_0.5_μm_thick_by_direct_absorption_percent": 0.0}, "structure": {"cell": {"a": 9.92, "b": 7.361, "c": 6.255}, "sites": [["Ag", "8d", 0.1665, 0.0066, 0.0442], ["Bi", "4c", 0.0071, 0.25, 0.5778], ["F", "4c", 0.0036, 0.25, 0.9484], ["F", "4c", 0.1804, 0.25, 0.3489], ["F", "4c", 0.2797, 0.25, 0.8148], ["F", "8d", 0.0885, 0.5421, 0.6572]], "relaxed_in": "r²SCAN", "starting_structure": "a calculated one from the Alexandria database"}, "ground_state": {"method": "r²SCAN", "program": "dft", "energy_above_hull_meV_per_atom": 21, "magnetic_order": "none"}, "notes_on_the_results": {"notes": ["Every transition is moved up by 1.41 eV, which makes the least direct gap 4.55 eV, as in HSE06. That is also its band gap.", "The transition across r²SCAN's least direct gap, at Γ, is forbidden or nearly so: its Kane energy 2|p|²/m is under 0.01 eV. The first transition at that point whose mean Kane energy is 1 eV or more lies 1.56 eV higher.", "Direct absorption that is under 1 per μm, but can still matter in a thick piece, begins at the least direct gap of 4.55 eV.", "Some polarisation reaches 1 per μm at 4.68 eV, and at 5.01 eV all of them do, a spread of 0.33 eV. By axis, it is first reached at 4.87 eV along a, 4.68 eV along b and 5.01 eV along c. In between, the strongest absorption falls back to 0.90 per μm, at 4.84 eV.", "Up to 12 eV, the mean ε₂, smoothed by 0.1 eV, has peaks of 3.4 at 6.7 eV, 2.9 at 7.8 eV and 2.9 at 9.5 eV.", "Spin–orbit coupling, which is left out, narrows the least direct gap by 0.49 eV, and may move the onsets by as much.", "The remaining notes are on the crystal's structure and ground state.", "The ground state's band edges weren't searched for again with spin–orbit coupling, so its gap with that may be too wide."]}, "run_times": {"this_property": ["HSE06 single point with band energies (32 atoms, 18 k-points, bands at 6 k-points): 38 s on 16 vCPUs (AMD EPYC).", "r²SCAN single point with independent-particle optics (32 atoms, 36 k-points, 18-point k-mesh for the optics, 273 bands, k·p interpolation between the k-points): 3.1 min on 4 vCPUs (AMD EPYC).", "r²SCAN single point with independent-particle optics (32 atoms, 36 k-points, 1 k-point for the optics, 51 empty bands): 48 s on 4 vCPUs (AMD EPYC).", "Together these used 26 vCPU-minutes."]}}